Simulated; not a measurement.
{"formula": "NaBaP3O9", "space_group": "P2_12_12_1", "property": "the gap in a hybrid made for molecules, with unscreened exchange at long range", "method": {"name": "a long-range corrected hybrid, starting from the crystal as relaxed in r²SCAN", "program": "dft", "settings": {"hybrid": "CAM-B3LYP"}, "run_in": "CAM-B3LYP", "as_run": ["The DFT code calculated the crystal as relaxed in r²SCAN, with no atom moved, in CAM-B3LYP, which has 19% exact exchange at short range and 65% at long range, with parameters fitted to molecules."], "in_general": "CAM-B3LYP (Yanai et al., 2004) and LC-ωPBE (Vydrov and Scuseria, 2006) lack a crystal's screening. Spin–orbit coupling and zero-point motion are left out. Allowing for those, in our tests CAM-B3LYP's gaps were 1 to 3 eV too wide in semiconductors and main-group oxides, and LC-ωPBE's 4 to 5, reaching 5 and 7 with partly filled d shells. CAM-B3LYP was within about 1 eV in alkali halides and alkaline-earth fluorides. The DFT code gives the levels and the moments. Our own scripts find the band edges, taking levels between the k-mesh's points from a like hybrid of shorter range."}, "notes": ["The DFT code calculated the crystal as relaxed in r²SCAN, with no atom moved, in CAM-B3LYP, which has 19% exact exchange at short range and 65% at long range, with parameters fitted to molecules."], "structure": {"cell": {"a": 5.773, "b": 11.09, "c": 12.32}, "sites": [["Na", "4a", 0.102, 0.0245, 0.3647], ["Ba", "4a", 0.0965, 0.3925, 0.4176], ["P", "4a", 0.09, 0.2996, 0.6854], ["P", "4a", 0.1022, 0.6512, 0.6438], ["P", "4a", 0.115, 0.9121, 0.6292], ["O", "4a", 0.0106, 0.0611, 0.9275], ["O", "4a", 0.0218, 0.999, 0.5481], ["O", "4a", 0.0846, 0.1805, 0.7593], ["O", "4a", 0.0816, 0.4028, 0.7766], ["O", "4a", 0.1062, 0.7785, 0.58], ["O", "4a", 0.1224, 0.8038, 0.8846], ["O", "4a", 0.1576, 0.062, 0.1807], ["O", "4a", 0.169, 0.3741, 0.1943], ["O", "4a", 0.1845, 0.6931, 0.1271]], "relaxed_in": "r²SCAN", "starting_structure": "a measured one from the Crystallography Open Database"}, "values": {"band_gap_by_CAM-B3LYP_in_eV": 10.65}, "notes_on_the_results": {"notes": ["Band gap (CAM-B3LYP): 10.65 eV, direct, at Γ. The valence bands are as high at a point near k = (0.38, 0.17, 0.06), to within 0.01 eV. r²SCAN's own gap is 6.32 eV, and direct. Here k is in the reciprocal axes of the conventional cell."]}, "run_times": {"this_calculation": ["CAM-B3LYP single point (56 atoms, 8 k-points): 4.4 min on 32 vCPUs (Intel Xeon).", "The DFT code, double-range-separated hybrid single point with band energies (56 atoms, 8 k-points, bands at 5 k-points): 10 min on 32 vCPUs (Intel Xeon).", "Together these used 7.8 vCPU-hours."]}}